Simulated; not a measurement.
{"formula": "MoFeRhPt", "space_group": "I-4m2", "property": "electric field gradients and quadrupole couplings", "method": {"name": "r²SCAN", "program": "dft", "known_error": "These runs use the DFT code's usual PAW data, as the ground state did."}, "notes": ["The gradients are for atoms at rest. Vzz is the tensor's principal value of largest size. A coupling is the size of eQVzz/h, for the isotope's tabulated quadrupole moment Q (Stone, IAEA, INDC(NDS)-0833, 2021).", "Spin–orbit coupling is left out, which can move the gradients at and beside Pt. In our tests it moved some heavy elements' by next to nothing, and Bi's in Bi₂Se₃ by over half.", "We haven't compared a gradient at Pt with measurement, so the known error doesn't cover it.", "The gradients are those of the magnetic state, whose order, uneven filling of the orbitals or slight distortion can give a site a gradient or an asymmetry that the structure's symmetry forbids. Where it makes a site's atoms differ, the largest is given. An NQR line leaves out the hyperfine field of that order, which would split it.", "The remaining notes are on the crystal's structure and ground state.", "r²SCAN puts the magnetic metals Cr, Fe and Co too low in energy beside many of their compounds, so one that has been made can seem unstable, most of all where that element is among its competing phases.", "r²SCAN can give a metal moments that are too large, or that the real one lacks, and can choose the wrong order."], "caution": "Some of these results are doubtful; see the notes after them.", "values": {"sites": {"Mo": {"Vzz_1e21_V_per_m2": 1.69, "asymmetry": 0.0, "isotope": "95Mo", "quadrupole_coupling_size_MHz": 0.9, "highest_NQR_line_MHz": 0.27}, "Fe": {"Vzz_1e21_V_per_m2": 2.57, "asymmetry": 0.0}, "Rh": {"Vzz_1e21_V_per_m2": -0.09, "asymmetry": 0.0}, "Pt": {"Vzz_1e21_V_per_m2": -0.41, "asymmetry": 0.0, "Vzz_axis": "along c"}}}, "structure": {"cell": {"a": 3.838, "c": 7.672}, "sites": [["Mo", "2a", 0, 0, 0], ["Fe", "2b", 0, 0, 0.5], ["Rh", "2c", 0, 0.5, 0.25], ["Pt", "2d", 0, 0.5, 0.75]], "relaxed_in": "r²SCAN", "starting_structure": "a calculated one from the Alexandria database"}, "ground_state": {"method": "r²SCAN", "program": "dft", "energy_above_hull_meV_per_atom": 43, "magnetic_order": "ferrimagnetic"}, "notes_on_the_results": {"notes": ["At Pt, a coarser mesh of k-points changes the gradient by 15%.", "By Löwdin's projections in the DFT code, Pt's d orbitals hold 8.85 electrons, and dxy + dx²−y² − (dxz + dyz)/2 − dz² is 0.00, with z along the axis of Vzz. These counts move charge from anions to cations, so they compare only between sites with like neighbours, and to about 0.03 electron. A positive imbalance makes Vzz more positive, but uneven p orbitals, which aren't counted, often outweigh it.", "The gradient at Pt is what is left of large parts that cancel.", "At Mo, Fe and Rh, a coarser mesh of k-points may change the gradient by up to a quarter, or by 0.04 × 10²¹ V/m² where it is small."]}, "run_times": {"this_property": ["r²SCAN single point with electric field gradients (4 atoms, 18,000 k-points, spin-polarised): 3.8 min on 16 vCPUs (Intel Xeon).", "r²SCAN single point with electric field gradients on a coarser k-mesh as a check (4 atoms, 6,615 k-points, spin-polarised): 2.0 min on 4 vCPUs (Intel Xeon).", "r²SCAN single point (4 atoms, 3,456 k-points, spin-polarised): 65 s on 4 vCPUs (AMD EPYC).", "Together these used 74 vCPU-minutes."]}}